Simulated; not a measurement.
{"formula": "NH4Cl", "space_group": "P-43m", "property": "relaxed structure and ground state", "method": {"name": "PBE0", "program": "dft", "in_general": "The crystal is relaxed with density functional theory in a plane-wave PAW code, using PBE0, a hybrid functional with a quarter of exact exchange, with spin. DFT starts from a learned potential's guess (PET-MAD or PET-OMat) where that lies near the starting structure, and from the starting structure too where the guess goes far. A few collinear magnetic orders are tried wherever a moment survives, and the relaxation keeps the starting symmetry unless such an order lowers it. All this is at 0 K, for perfectly ordered crystals, without zero-point energy, spin–orbit coupling, a Hubbard U or long-range dispersion forces. Here r²SCAN relaxes each crystal first and searches its magnetic orders. PBE0 then relaxes it again on a coarser k-mesh, and its energy is corrected to the usual mesh by the change that r²SCAN shows between the two. In HSE06, where we tested it, that leaves an error of about 2 meV per atom in an insulator, and up to 20 in a metal. Where both functionals give a crystal no moments and a gap of over 0.15 eV, and r²SCAN shows that the coarser mesh displaces its structure, that is corrected in the same way.", "caveats": ["At room temperature it is cubic, with its NH₄ ions in two orientations at random. This is the cubic form that it takes when cold, in which they all have the same."]}, "values": {"volume_Å3_per_atom": 9.6, "density_g_per_cm3": 1.54, "formation_energy_eV_per_atom": -0.644, "band_gap_eV": 7.12, "least_direct_gap_eV": 7.12, "magnetic_order": "none"}, "structure": {"cell": {"a": 3.862}, "sites": [["N", "1a", 0, 0, 0], ["H", "4e", 0.154, 0.154, 0.154], ["Cl", "1b", 0.5, 0.5, 0.5]], "relaxed_in": "PBE0", "starting_structure": "a calculated one from the Materials Project", "before_relaxation": {"space_group": "P-43m", "cell": {"a": 3.809}, "sites": [["N", "1a", 0, 0, 0], ["H", "4e", 0.1567, 0.1567, 0.1567], ["Cl", "1b", 0.5, 0.5, 0.5]]}}, "notes_on_the_results": {"notes": ["Relaxed NH₄Cl: space group P-43m, 6 atoms in the primitive cell, 9.60 Å³ per atom, 1.54 g/cm³", "Neighbours: N has 4 H at 1.03 Å. H has 1 N at 1.03 Å, and faces 1 Cl at 2.31 Å (N–H···Cl 180°). Cl has 4 H at 2.31 Å.", "The strongest bonds, judged by their lengths, form separate NH₄ groups and single Cl atoms, and the shortest contact between those is H–Cl at 2.31 Å. Between atoms other than H it is N–Cl at 3.34 Å.", "Formation energy: −0.644 eV per atom, from N₂ molecules, H₂ molecules and Cl₂ molecules.", "Magnetism: no moments.", "r²SCAN had relaxed the crystal to 9.38 Å³ per atom.", "Band gap (PBE0): 7.12 eV, direct, at Γ. The valence bands are as high at M, to within 0.01 eV. On this structure r²SCAN's gap is 5.60 eV, and direct."]}, "run_times": {"this_calculation": ["r²SCAN single point, 3 runs (6 atoms): from 2 s (54 k-points) to 6 s (256 k-points, spin-polarised) on 4 vCPUs (Intel Xeon), summing to 11 s.", "r²SCAN relaxation, 2 runs (6 atoms): 4 s (256 k-points, 6 steps) and 5 s (686 k-points, 2 steps) on 4 vCPUs.", "PBE0 relaxation (6 atoms, 54 k-points, 6 steps): 8 s on 16 vCPUs (Intel Xeon).", "r²SCAN single point with band energies, 2 runs (6 atoms, 256 k-points): 3 s (bands at 44 k-points) and 4 s (bands at 6 k-points) on 4 vCPUs (Intel Xeon).", "PBE0 single point with band energies (6 atoms, 5×5×5 k-mesh, bands at 1 k-point): 10 s on 16 vCPUs (AMD EPYC).", "Together these used 6.6 vCPU-minutes."]}}